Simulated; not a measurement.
{"formula": "C8H12FeK2N12", "space_group": "R-3", "property": "refractive index and optical absorption", "method": {"name": "r²SCAN+rVV10 by independent particles, moved to HSE06's gap, without excitons, local fields, phonons or spin–orbit coupling", "program": "dft"}, "notes": ["The onsets share the error of HSE06's gap. In our tests on eight compounds of Cr, Fe, Co or Ni without moments, HSE06's gap was always wider than the measured one, by 0.5 to 2.3 eV, about as much as it lay above plain r²SCAN's.", "Coordinates of k are in the reciprocal axes of the conventional cell.", "The remaining notes are on the crystal's structure and ground state.", "The gap in r²SCAN+rVV10 is typically 20 to 30% too narrow, by our tests."], "caution": "Some of these results are doubtful; see the notes after them.", "values": {"refractive_index_at_long_wavelengths": 1.66, "electronic_permittivity": 2.75, "refractive_index_at_589_nm": 1.68, "refractive_index_at_589_nm_by_polarisation": {"across c": 1.71, "along c": 1.63}, "birefringence_at_long_wavelengths": 0.079, "birefringence_at_589_nm": 0.082, "abbe_number": 38, "onset_of_direct_absorption_at_1_per_μm_eV": 5.74, "onset_above_band_gap_eV": 0.0, "onset_of_direct_absorption_at_10_per_μm_eV": 5.81, "direct_absorption_at_589_nm_per_μm": 0, "efficiency_of_an_ideal_solar_cell_0.5_μm_thick_by_direct_absorption_percent": 0.0}, "structure": {"cell": {"a": 8.243, "c": 20.991}, "sites": [["K", "6c", 0, 0, 0.1787], ["Fe", "3a", 0, 0, 0], ["C", "6c", 0, 0, 0.4119], ["C", "18f", 0.0711, 0.2125, 0.9484], ["N", "18f", 0.0083, 0.5616, 0.4183], ["N", "18f", 0.0316, 0.1749, 0.4127], ["H", "18f", 0.0501, 0.5492, 0.0782], ["H", "18f", 0.0741, 0.8, 0.5956]], "relaxed_in": "r²SCAN+rVV10", "starting_structure": "a calculated one from the Materials Cloud three-dimensional crystals database, as copied in the data set Massive Atomic Diversity"}, "ground_state": {"method": "r²SCAN+rVV10", "program": "dft", "energy_above_hull_meV_per_atom": 56, "magnetic_order": "none"}, "notes_on_the_results": {"notes": ["The shift to HSE06's gap, of 1.23 eV, is probably set by d or f levels. It would then be false for the other transitions, and this spectrum far from the real one.", "Every transition is moved up by 1.23 eV, which makes the least direct gap 5.74 eV, as in HSE06. That is also its band gap.", "The transition across r²SCAN+rVV10's least direct gap, at the zone-boundary point k = (0, 0.5, 1), is forbidden or nearly so: its Kane energy 2|p|²/m is under 0.01 eV. The first transition at that point whose mean Kane energy is 1 eV or more lies 0.80 eV higher. But absorption is strong just above that gap, so the transition across the least direct gap doesn't describe the edge.", "The polarisations' onsets lie close together: their spread, from where one reaches 1 per μm to where all do, is 0.01 eV.", "Up to 13 eV, the mean ε₂, smoothed, has 8 peaks, of which the lowest in energy and the most prominent are 0.46 at 5.9 eV, 3.2 at 7.2 eV, 5.2 at 8.3 eV and 4.0 at 9.7 eV.", "If this gap lies between the filled and the empty d levels of Fe, HSE06 may overstate it, since in pyrite it sets such levels over 1 eV farther apart than GW does (Zhang and Jiang, 2021, Front. Chem. 9, 747972). The onsets would then be too high, and the index too low."], "on_the_method": {"known_error": "In our test on pyrite, in which so large a shift was set by d levels, this method put the edge of absorption over 1 eV too high."}}, "run_times": {"this_property": ["HSE06 single point with band energies (35 atoms, 16 k-points, bands at 2 k-points): 17 s on 16 vCPUs (AMD EPYC).", "r²SCAN+rVV10 single point with independent-particle optics, 2 runs (35 atoms, 50 k-points): 17 s (1 k-point for the optics, 66 empty bands) and 2.7 min (99 empty bands) on 16 vCPUs (AMD EPYC).", "Together these used 52 vCPU-minutes."]}}